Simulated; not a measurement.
{"series": "Dopants on 1% of the S sites of 2H-MoS₂ (3.7×10²⁰ cm⁻³)", "what_changes": "the dopant", "about": "These values are gathered from the members' own records, and the series may have further members that aren't given here. A pair of members is compared in the methods that have both. The methods disagree on it if two put it in opposite orders, each by more than any stated margin, and it's otherwise too close to tell if one is within that margin. Signs are counted likewise. A percentage is null where the mean size is within the margin. Agreement between methods doesn't show that they're right.", "quantities": [{"quantity": "free electrons for each dopant, with holes negative", "methods_and_checks": ["Plane-wave PAW calculations in VASP 6.6.1 (our patched build) of ordered supercells with the undoped lattice, on r²SCAN's structures (with rVV10 in a layered host), with no spin–orbit coupling. Our own script unfolds their bands onto the host's."], "members": [{"member": "N", "note": "In TASK the undoped host has a valley further into the gap than the edge that is followed. In TASK it mixes so much with the band that its mass is rough.", "r²SCAN": -1.0, "TASK": -1.0, "LAK": -1.0}, {"member": "O", "note": "In TASK other states lie between the host's edges, so the cell's own gap is narrower. In TASK the undoped host has a valley further into the gap than the edge that is followed.", "r²SCAN": 0.0, "TASK": 0.0, "LAK": 0.0}, {"member": "F", "note": "It lowers its site's symmetry to the point group m. Another site or form lies close, and the other methods might prefer it. In r²SCAN, TASK and LAK it has a moment. In TASK a band edge isn't well defined. In r²SCAN and LAK other states lie between the host's edges, so the cell's own gap is narrower. In TASK the undoped host has a valley further into the gap than the edge that is followed.", "r²SCAN": 0.0, "TASK": 0.0, "LAK": 0.0}, {"member": "P", "note": "In TASK the undoped host has a valley further into the gap than the edge that is followed.", "r²SCAN": -1.0, "TASK": -1.0, "LAK": -1.0}, {"member": "Cl", "note": "It lowers its site's symmetry to the point group m. Another site or form lies close, and the other methods might prefer it. In r²SCAN, TASK and LAK it has a moment. In TASK a band edge isn't well defined. In r²SCAN and LAK other states lie between the host's edges, so the cell's own gap is narrower. In TASK the undoped host has a valley further into the gap than the edge that is followed.", "r²SCAN": 0.0, "TASK": 0.0, "LAK": 0.0}, {"member": "As", "note": "In TASK the undoped host has a valley further into the gap than the edge that is followed.", "r²SCAN": -1.0, "TASK": -1.0, "LAK": -1.0}, {"member": "Se", "note": "In TASK other states lie between the host's edges, so the cell's own gap is narrower. In TASK the undoped host has a valley further into the gap than the edge that is followed.", "r²SCAN": 0.0, "TASK": 0.0, "LAK": 0.0}, {"member": "Br", "note": "It lowers its site's symmetry to the point group m. Another site or form lies close, and the other methods might prefer it. In r²SCAN, TASK and LAK it has a moment. In r²SCAN, TASK and LAK other states lie between the host's edges, so the cell's own gap is narrower. In TASK the undoped host has a valley further into the gap than the edge that is followed.", "r²SCAN": 0.0, "TASK": 0.0, "LAK": 0.0}, {"member": "Sb", "note": "In TASK the undoped host has a valley further into the gap than the edge that is followed.", "r²SCAN": -1.0, "TASK": -1.0, "LAK": -1.0}, {"member": "Te", "note": "In TASK other states lie between the host's edges, so the cell's own gap is narrower. In TASK the undoped host has a valley further into the gap than the edge that is followed.", "r²SCAN": 0.0, "TASK": 0.0, "LAK": 0.0}, {"member": "I", "note": "In r²SCAN, TASK and LAK it has a moment. In r²SCAN, TASK and LAK its carriers are neither clearly free nor clearly bound. In r²SCAN, TASK and LAK a band edge isn't well defined. In TASK the undoped host has a valley further into the gap than the edge that is followed."}], "agreement": {"margin": 0.15, "all methods": {"on_each_member's_sign": {"agree": 4, "disagree": 0, "too_close_to_tell": 6}, "on_each_pair's_order": {"agree": 24, "disagree": 0, "too_close_to_tell": 21}}, "TASK against r²SCAN": {"on_each_member's_sign": {"agree": 4, "disagree": 0, "too_close_to_tell": 6}, "on_each_pair's_order": {"agree": 24, "disagree": 0, "too_close_to_tell": 21}, "mean_difference": 0.0, "mean_absolute_difference_as_percent_of_the_mean_size": 0.0, "mean_absolute_difference_in_changes_between_members_as_percent_of_their_mean_size": 0.0}, "LAK against r²SCAN": {"on_each_member's_sign": {"agree": 4, "disagree": 0, "too_close_to_tell": 6}, "on_each_pair's_order": {"agree": 24, "disagree": 0, "too_close_to_tell": 21}, "mean_difference": 0.0, "mean_absolute_difference_as_percent_of_the_mean_size": 0.0, "mean_absolute_difference_in_changes_between_members_as_percent_of_their_mean_size": 0.0}}}, {"quantity": "the gap between the cell's own filled and empty bands, at the undoped lattice, in eV", "methods_and_checks": ["Plane-wave PAW calculations in VASP 6.6.1 (our patched build) of ordered supercells with the undoped lattice, on r²SCAN's structures (with rVV10 in a layered host), with no spin–orbit coupling. Our own script unfolds their bands onto the host's. It's over the k-points that were run, and counts the dopant's own bands. It's negative where they overlap, and isn't given where the carriers are clearly free or a band is partly filled."], "members": [{"member": "N", "note": "In TASK the undoped host has a valley further into the gap than the edge that is followed. In TASK it mixes so much with the band that its mass is rough."}, {"member": "O", "note": "In TASK other states lie between the host's edges, so the cell's own gap is narrower. In TASK the undoped host has a valley further into the gap than the edge that is followed.", "r²SCAN": 1.032, "TASK": 1.097, "LAK": 1.063}, {"member": "F", "note": "It lowers its site's symmetry to the point group m. Another site or form lies close, and the other methods might prefer it. In r²SCAN, TASK and LAK it has a moment. In TASK a band edge isn't well defined. In r²SCAN and LAK other states lie between the host's edges, so the cell's own gap is narrower. In TASK the undoped host has a valley further into the gap than the edge that is followed.", "r²SCAN": 0.72, "TASK": 0.73, "LAK": 0.851}, {"member": "P", "note": "In TASK the undoped host has a valley further into the gap than the edge that is followed."}, {"member": "Cl", "note": "It lowers its site's symmetry to the point group m. Another site or form lies close, and the other methods might prefer it. In r²SCAN, TASK and LAK it has a moment. In TASK a band edge isn't well defined. In r²SCAN and LAK other states lie between the host's edges, so the cell's own gap is narrower. In TASK the undoped host has a valley further into the gap than the edge that is followed.", "r²SCAN": 0.337, "TASK": 0.359, "LAK": 0.462}, {"member": "As", "note": "In TASK the undoped host has a valley further into the gap than the edge that is followed."}, {"member": "Se", "note": "In TASK other states lie between the host's edges, so the cell's own gap is narrower. In TASK the undoped host has a valley further into the gap than the edge that is followed.", "r²SCAN": 1.026, "TASK": 1.146, "LAK": 1.077}, {"member": "Br", "note": "It lowers its site's symmetry to the point group m. Another site or form lies close, and the other methods might prefer it. In r²SCAN, TASK and LAK it has a moment. In r²SCAN, TASK and LAK other states lie between the host's edges, so the cell's own gap is narrower. In TASK the undoped host has a valley further into the gap than the edge that is followed.", "r²SCAN": 0.225, "TASK": 0.258, "LAK": 0.345}, {"member": "Sb", "note": "In TASK the undoped host has a valley further into the gap than the edge that is followed."}, {"member": "Te", "note": "In TASK other states lie between the host's edges, so the cell's own gap is narrower. In TASK the undoped host has a valley further into the gap than the edge that is followed.", "r²SCAN": 1.012, "TASK": 1.122, "LAK": 1.064}, {"member": "I", "note": "In r²SCAN, TASK and LAK it has a moment. In r²SCAN, TASK and LAK its carriers are neither clearly free nor clearly bound. In r²SCAN, TASK and LAK a band edge isn't well defined. In TASK the undoped host has a valley further into the gap than the edge that is followed."}], "agreement": {"margin": 0.01, "all methods": {"on_each_member's_sign": {"agree": 6, "disagree": 0}, "on_each_pair's_order": {"agree": 13, "disagree": 1, "too_close_to_tell": 1}}, "TASK against r²SCAN": {"on_each_member's_sign": {"agree": 6, "disagree": 0}, "on_each_pair's_order": {"agree": 13, "disagree": 1, "too_close_to_tell": 1}, "mean_difference": 0.06, "mean_absolute_difference_as_percent_of_the_mean_size": 8.3, "mean_absolute_difference_in_changes_between_members_as_percent_of_their_mean_size": 13.2}, "LAK against r²SCAN": {"on_each_member's_sign": {"agree": 6, "disagree": 0}, "on_each_pair's_order": {"agree": 13, "disagree": 0, "too_close_to_tell": 2}, "mean_difference": 0.085, "mean_absolute_difference_as_percent_of_the_mean_size": 11.7, "mean_absolute_difference_in_changes_between_members_as_percent_of_their_mean_size": 12.4}}}, {"quantity": "the change in the gap between the host's band edges, at the undoped lattice, in eV", "methods_and_checks": ["Plane-wave PAW calculations in VASP 6.6.1 (our patched build) of ordered supercells with the undoped lattice, on r²SCAN's structures (with rVV10 in a layered host), with no spin–orbit coupling. Our own script unfolds their bands onto the host's. None of these functionals has the carriers' dynamical screening, which narrows a real doped crystal's gap, and only the hybrid has part of their exchange. The gap's narrowing by carriers missed our check: for Si in β-Ga₂O₃ and Zn in GaAs, HSE06 gave only about 12% of that inferred from measurements, and the meta-GGAs about 5%. It missed our check on the differences between one host's dopants. The array's shape matters. For 147 dopants in two shapes of cell, scaled to one concentration, r²SCAN's change of gap differed by a median of 0.012 eV (28% of it), and for one in ten by over 0.04 eV, or more than its own size. The edges are the host's own, at Γ and at 0.53 of the way from Γ to K, and each is the mean of any states that the dopant splits, at one k-point of the cell. Its own states, a split-off one or another valley may lie further into the gap."], "members": [{"member": "N", "note": "In TASK the undoped host has a valley further into the gap than the edge that is followed. In TASK it mixes so much with the band that its mass is rough.", "r²SCAN": -0.07, "TASK": -0.079, "LAK": -0.072}, {"member": "O", "note": "In TASK other states lie between the host's edges, so the cell's own gap is narrower. In TASK the undoped host has a valley further into the gap than the edge that is followed.", "r²SCAN": 0.003, "TASK": 0.002, "LAK": 0.002}, {"member": "F", "note": "It lowers its site's symmetry to the point group m. Another site or form lies close, and the other methods might prefer it. In r²SCAN, TASK and LAK it has a moment. In TASK a band edge isn't well defined. In r²SCAN and LAK other states lie between the host's edges, so the cell's own gap is narrower. In TASK the undoped host has a valley further into the gap than the edge that is followed.", "r²SCAN": -0.004, "LAK": -0.004}, {"member": "P", "note": "In TASK the undoped host has a valley further into the gap than the edge that is followed.", "r²SCAN": -0.037, "TASK": -0.044, "LAK": -0.038}, {"member": "Cl", "note": "It lowers its site's symmetry to the point group m. Another site or form lies close, and the other methods might prefer it. In r²SCAN, TASK and LAK it has a moment. In TASK a band edge isn't well defined. In r²SCAN and LAK other states lie between the host's edges, so the cell's own gap is narrower. In TASK the undoped host has a valley further into the gap than the edge that is followed.", "r²SCAN": -0.008, "LAK": -0.007}, {"member": "As", "note": "In TASK the undoped host has a valley further into the gap than the edge that is followed.", "r²SCAN": -0.029, "TASK": -0.035, "LAK": -0.031}, {"member": "Se", "note": "In TASK other states lie between the host's edges, so the cell's own gap is narrower. In TASK the undoped host has a valley further into the gap than the edge that is followed.", "r²SCAN": -0.004, "TASK": -0.004, "LAK": -0.003}, {"member": "Br", "note": "It lowers its site's symmetry to the point group m. Another site or form lies close, and the other methods might prefer it. In r²SCAN, TASK and LAK it has a moment. In r²SCAN, TASK and LAK other states lie between the host's edges, so the cell's own gap is narrower. In TASK the undoped host has a valley further into the gap than the edge that is followed.", "r²SCAN": -0.014, "TASK": -0.011, "LAK": -0.011}, {"member": "Sb", "note": "In TASK the undoped host has a valley further into the gap than the edge that is followed.", "r²SCAN": -0.037, "TASK": -0.046, "LAK": -0.043}, {"member": "Te", "note": "In TASK other states lie between the host's edges, so the cell's own gap is narrower. In TASK the undoped host has a valley further into the gap than the edge that is followed.", "r²SCAN": -0.017, "TASK": -0.019, "LAK": -0.016}, {"member": "I", "note": "In r²SCAN, TASK and LAK it has a moment. In r²SCAN, TASK and LAK its carriers are neither clearly free nor clearly bound. In r²SCAN, TASK and LAK a band edge isn't well defined. In TASK the undoped host has a valley further into the gap than the edge that is followed."}], "agreement": {"margin": 0.01, "all methods": {"on_each_member's_sign": {"agree": 6, "disagree": 0, "too_close_to_tell": 4}, "on_each_pair's_order": {"agree": 31, "disagree": 0, "too_close_to_tell": 14}}, "LAK against r²SCAN": {"on_each_member's_sign": {"agree": 6, "disagree": 0, "too_close_to_tell": 4}, "on_each_pair's_order": {"agree": 31, "disagree": 0, "too_close_to_tell": 14}, "mean_difference": -0.0006, "mean_absolute_difference_as_percent_of_the_mean_size": 8.1, "mean_absolute_difference_in_changes_between_members_as_percent_of_their_mean_size": 11.1}, "TASK against r²SCAN": {"on_each_member's_sign": {"agree": 6, "disagree": 0, "too_close_to_tell": 2}, "on_each_pair's_order": {"agree": 22, "disagree": 0, "too_close_to_tell": 6}, "mean_difference": -0.00387, "mean_absolute_difference_as_percent_of_the_mean_size": 17.5, "mean_absolute_difference_in_changes_between_members_as_percent_of_their_mean_size": 19.9}}}, {"quantity": "the change in the gap once the lattice is free, in eV", "methods_and_checks": ["Plane-wave PAW calculations in VASP 6.6.1 (our patched build) of ordered supercells with the undoped lattice, on r²SCAN's structures (with rVV10 in a layered host), with no spin–orbit coupling. Our own script unfolds their bands onto the host's. None of these functionals has the carriers' dynamical screening, which narrows a real doped crystal's gap, and only the hybrid has part of their exchange. The gap's narrowing by carriers missed our check: for Si in β-Ga₂O₃ and Zn in GaAs, HSE06 gave only about 12% of that inferred from measurements, and the meta-GGAs about 5%. It missed our check on the differences between one host's dopants. The array's shape matters. For 147 dopants in two shapes of cell, scaled to one concentration, r²SCAN's change of gap differed by a median of 0.012 eV (28% of it), and for one in ten by over 0.04 eV, or more than its own size. The edges are the host's own, at Γ and at 0.53 of the way from Γ to K, and each is the mean of any states that the dopant splits, at one k-point of the cell. Its own states, a split-off one or another valley may lie further into the gap. To that is added the undoped host's change of gap, in r²SCAN+rVV10, under the strain that would free the doped cell."], "members": [{"member": "N", "note": "In TASK the undoped host has a valley further into the gap than the edge that is followed. In TASK it mixes so much with the band that its mass is rough.", "r²SCAN": -0.084, "TASK": -0.093, "LAK": -0.086}, {"member": "O", "note": "In TASK other states lie between the host's edges, so the cell's own gap is narrower. In TASK the undoped host has a valley further into the gap than the edge that is followed.", "r²SCAN": 0.007, "TASK": 0.006, "LAK": 0.007}, {"member": "F", "note": "It lowers its site's symmetry to the point group m. Another site or form lies close, and the other methods might prefer it. In r²SCAN, TASK and LAK it has a moment. In TASK a band edge isn't well defined. In r²SCAN and LAK other states lie between the host's edges, so the cell's own gap is narrower. In TASK the undoped host has a valley further into the gap than the edge that is followed.", "r²SCAN": -0.006, "LAK": -0.005}, {"member": "P", "note": "In TASK the undoped host has a valley further into the gap than the edge that is followed.", "r²SCAN": -0.064, "TASK": -0.071, "LAK": -0.065}, {"member": "Cl", "note": "It lowers its site's symmetry to the point group m. Another site or form lies close, and the other methods might prefer it. In r²SCAN, TASK and LAK it has a moment. In TASK a band edge isn't well defined. In r²SCAN and LAK other states lie between the host's edges, so the cell's own gap is narrower. In TASK the undoped host has a valley further into the gap than the edge that is followed.", "r²SCAN": -0.006, "LAK": -0.005}, {"member": "As", "note": "In TASK the undoped host has a valley further into the gap than the edge that is followed.", "r²SCAN": -0.053, "TASK": -0.059, "LAK": -0.055}, {"member": "Se", "note": "In TASK other states lie between the host's edges, so the cell's own gap is narrower. In TASK the undoped host has a valley further into the gap than the edge that is followed.", "r²SCAN": 0.0, "TASK": 0.0, "LAK": 0.001}, {"member": "Br", "note": "It lowers its site's symmetry to the point group m. Another site or form lies close, and the other methods might prefer it. In r²SCAN, TASK and LAK it has a moment. In r²SCAN, TASK and LAK other states lie between the host's edges, so the cell's own gap is narrower. In TASK the undoped host has a valley further into the gap than the edge that is followed.", "r²SCAN": -0.005, "TASK": -0.002, "LAK": -0.002}, {"member": "Sb", "note": "In TASK the undoped host has a valley further into the gap than the edge that is followed.", "r²SCAN": -0.046, "TASK": -0.056, "LAK": -0.052}, {"member": "Te", "note": "In TASK other states lie between the host's edges, so the cell's own gap is narrower. In TASK the undoped host has a valley further into the gap than the edge that is followed.", "r²SCAN": 0.002, "TASK": 0.0, "LAK": 0.003}, {"member": "I", "note": "In r²SCAN, TASK and LAK it has a moment. In r²SCAN, TASK and LAK its carriers are neither clearly free nor clearly bound. In r²SCAN, TASK and LAK a band edge isn't well defined. In TASK the undoped host has a valley further into the gap than the edge that is followed."}], "agreement": {"margin": 0.01, "all methods": {"on_each_member's_sign": {"agree": 4, "disagree": 0, "too_close_to_tell": 6}, "on_each_pair's_order": {"agree": 30, "disagree": 0, "too_close_to_tell": 15}}, "LAK against r²SCAN": {"on_each_member's_sign": {"agree": 4, "disagree": 0, "too_close_to_tell": 6}, "on_each_pair's_order": {"agree": 30, "disagree": 0, "too_close_to_tell": 15}, "mean_difference": -0.0004, "mean_absolute_difference_as_percent_of_the_mean_size": 6.6, "mean_absolute_difference_in_changes_between_members_as_percent_of_their_mean_size": 7.4}, "TASK against r²SCAN": {"on_each_member's_sign": {"agree": 4, "disagree": 0, "too_close_to_tell": 4}, "on_each_pair's_order": {"agree": 21, "disagree": 0, "too_close_to_tell": 7}, "mean_difference": -0.004, "mean_absolute_difference_as_percent_of_the_mean_size": 14.6, "mean_absolute_difference_in_changes_between_members_as_percent_of_their_mean_size": 13.5}}}, {"quantity": "the Fermi level's depth into the valence band, in eV", "methods_and_checks": ["Plane-wave PAW calculations in VASP 6.6.1 (our patched build) of ordered supercells with the undoped lattice, on r²SCAN's structures (with rVV10 in a layered host), with no spin–orbit coupling. Our own script unfolds their bands onto the host's. The rise of the absorption edge, or of the Fermi level over the valence edge, missed our check: for 10 donors in oxides and GaN, HSE06's was always above the measured one, by a median of 0.24 eV, or 82%, and the meta-GGAs' by 0.23 to 0.29 eV. It had the right order in 39 of the 41 pairs of one lab's samples that differ by over 0.05 eV. Between two shapes of cell, for 120 donors and acceptors in r²SCAN, the dopant's effect on the Fermi level differed by a median of 0.006 eV (2% of its depth), and for one in ten by over 0.04 eV (9%). Its effect on the mass differed by under 4% of the mass for nine in ten. "], "members": [{"member": "N", "note": "In TASK the undoped host has a valley further into the gap than the edge that is followed. In TASK it mixes so much with the band that its mass is rough.", "TASK": 0.177}, {"member": "P", "note": "In TASK the undoped host has a valley further into the gap than the edge that is followed.", "r²SCAN": 0.217, "TASK": 0.226, "LAK": 0.22}, {"member": "As", "note": "In TASK the undoped host has a valley further into the gap than the edge that is followed.", "r²SCAN": 0.226, "TASK": 0.236, "LAK": 0.227}, {"member": "Sb", "note": "In TASK the undoped host has a valley further into the gap than the edge that is followed.", "r²SCAN": 0.221, "TASK": 0.231, "LAK": 0.221}], "agreement": {"margin": 0.03, "all methods": {"on_each_member's_sign": {"agree": 3, "disagree": 0}, "on_each_pair's_order": {"agree": 0, "disagree": 0, "too_close_to_tell": 3}}, "r²SCAN against TASK": {"on_each_member's_sign": {"agree": 3, "disagree": 0}, "on_each_pair's_order": {"agree": 0, "disagree": 0, "too_close_to_tell": 3}, "mean_difference": -0.00967, "mean_absolute_difference_as_percent_of_the_mean_size": 4.2, "mean_absolute_difference_in_changes_between_members_as_percent_of_their_mean_size": null}, "LAK against TASK": {"on_each_member's_sign": {"agree": 3, "disagree": 0}, "on_each_pair's_order": {"agree": 0, "disagree": 0, "too_close_to_tell": 3}, "mean_difference": -0.00833, "mean_absolute_difference_as_percent_of_the_mean_size": 3.6, "mean_absolute_difference_in_changes_between_members_as_percent_of_their_mean_size": null}}}, {"quantity": "the holes' optical mass, in free electron masses", "methods_and_checks": ["Plane-wave PAW calculations in VASP 6.6.1 (our patched build) of ordered supercells with the undoped lattice, on r²SCAN's structures (with rVV10 in a layered host), with no spin–orbit coupling. Our own script unfolds their bands onto the host's. The masses missed our check against measured plasma energies: for 10 pairs of host and dopant, HSE06's median error was 32%, and the meta-GGAs' 19 to 34%. In HSE06, Mo in In₂O₃ got no mass, and counts as a miss. P in Ge was within 1%, Sn in In₂O₃ about 10% too light, C in GaAs 45% too heavy, and Nb in SrTiO₃ 65% too light. Two labs' masses for Al in ZnO themselves differ by a factor of 1.8. Between two shapes of cell, for 120 donors and acceptors in r²SCAN, the dopant's effect on the Fermi level differed by a median of 0.006 eV (2% of its depth), and for one in ten by over 0.04 eV (9%). Its effect on the mass differed by under 4% of the mass for nine in ten."], "members": [{"member": "N", "note": "In TASK the undoped host has a valley further into the gap than the edge that is followed. In TASK it mixes so much with the band that its mass is rough.", "TASK": 0.899}, {"member": "P", "note": "In TASK the undoped host has a valley further into the gap than the edge that is followed.", "r²SCAN": 0.816, "TASK": 0.779, "LAK": 0.804}, {"member": "As", "note": "In TASK the undoped host has a valley further into the gap than the edge that is followed.", "r²SCAN": 0.801, "TASK": 0.763, "LAK": 0.794}, {"member": "Sb", "note": "In TASK the undoped host has a valley further into the gap than the edge that is followed.", "r²SCAN": 0.842, "TASK": 0.803, "LAK": 0.835}], "agreement": {"margin": 0.07, "all methods": {"on_each_member's_sign": {"agree": 3, "disagree": 0}, "on_each_pair's_order": {"agree": 0, "disagree": 0, "too_close_to_tell": 3}}, "r²SCAN against TASK": {"on_each_member's_sign": {"agree": 3, "disagree": 0}, "on_each_pair's_order": {"agree": 0, "disagree": 0, "too_close_to_tell": 3}, "mean_difference": 0.038, "mean_absolute_difference_as_percent_of_the_mean_size": 4.9, "mean_absolute_difference_in_changes_between_members_as_percent_of_their_mean_size": null}, "LAK against TASK": {"on_each_member's_sign": {"agree": 3, "disagree": 0}, "on_each_pair's_order": {"agree": 0, "disagree": 0, "too_close_to_tell": 3}, "mean_difference": 0.0293, "mean_absolute_difference_as_percent_of_the_mean_size": 3.8, "mean_absolute_difference_in_changes_between_members_as_percent_of_their_mean_size": null}}}, {"quantity": "the holes' optical mass over that of the undoped host's rigid bands with as many, less one, in %", "methods_and_checks": ["Plane-wave PAW calculations in VASP 6.6.1 (our patched build) of ordered supercells with the undoped lattice, on r²SCAN's structures (with rVV10 in a layered host), with no spin–orbit coupling. Our own script unfolds their bands onto the host's. Between two shapes of cell, for 120 donors and acceptors in r²SCAN, the dopant's effect on the Fermi level differed by a median of 0.006 eV (2% of its depth), and for one in ten by over 0.04 eV (9%). Its effect on the mass differed by under 4% of the mass for nine in ten."], "members": [{"member": "N", "note": "In TASK the undoped host has a valley further into the gap than the edge that is followed. In TASK it mixes so much with the band that its mass is rough.", "TASK": 21.0}, {"member": "P", "note": "In TASK the undoped host has a valley further into the gap than the edge that is followed.", "r²SCAN": 5.0, "TASK": 5.0, "LAK": 4.0}, {"member": "As", "note": "In TASK the undoped host has a valley further into the gap than the edge that is followed.", "r²SCAN": 3.0, "TASK": 3.0, "LAK": 3.0}, {"member": "Sb", "note": "In TASK the undoped host has a valley further into the gap than the edge that is followed.", "r²SCAN": 8.0, "TASK": 8.0, "LAK": 8.0}], "agreement": {"margin": 8.0, "all methods": {"on_each_member's_sign": {"agree": 0, "disagree": 0, "too_close_to_tell": 3}, "on_each_pair's_order": {"agree": 0, "disagree": 0, "too_close_to_tell": 3}}, "r²SCAN against TASK": {"on_each_member's_sign": {"agree": 0, "disagree": 0, "too_close_to_tell": 3}, "on_each_pair's_order": {"agree": 0, "disagree": 0, "too_close_to_tell": 3}, "mean_difference": 0.0, "mean_absolute_difference_as_percent_of_the_mean_size": null, "mean_absolute_difference_in_changes_between_members_as_percent_of_their_mean_size": null}, "LAK against TASK": {"on_each_member's_sign": {"agree": 0, "disagree": 0, "too_close_to_tell": 3}, "on_each_pair's_order": {"agree": 0, "disagree": 0, "too_close_to_tell": 3}, "mean_difference": -0.333, "mean_absolute_difference_as_percent_of_the_mean_size": null, "mean_absolute_difference_in_changes_between_members_as_percent_of_their_mean_size": null}}}, {"quantity": "the lattice's mean linear strain over the dopants' density, in Å³", "methods_and_checks": ["r²SCAN+rVV10 in VASP 6.6.1 (our patched build): the stress of an ordered supercell, relaxed at the undoped lattice, over the host's stiffness. Against measured lattices, for 17 dopants in Si, Ge, diamond, GaAs, GaSb and two oxides, the median error in the strain over the dopants' density was 0.25 Å³, or 9%, with every sign right, which passed our check. In those oxides, Nb's in SrTiO₃ was 1% too large, and Sn's in In₂O₃ 37% too small. It has no layered host."], "members": [{"member": "N", "note": "In TASK the undoped host has a valley further into the gap than the edge that is followed. In TASK it mixes so much with the band that its mass is rough.", "r²SCAN+rVV10": -3.33}, {"member": "O", "note": "In TASK other states lie between the host's edges, so the cell's own gap is narrower. In TASK the undoped host has a valley further into the gap than the edge that is followed.", "r²SCAN+rVV10": -2.1}, {"member": "F", "note": "It lowers its site's symmetry to the point group m. Another site or form lies close, and the other methods might prefer it. In r²SCAN, TASK and LAK it has a moment. In TASK a band edge isn't well defined. In r²SCAN and LAK other states lie between the host's edges, so the cell's own gap is narrower. In TASK the undoped host has a valley further into the gap than the edge that is followed.", "r²SCAN+rVV10": -1.12}, {"member": "P", "note": "In TASK the undoped host has a valley further into the gap than the edge that is followed.", "r²SCAN+rVV10": -2.61}, {"member": "Cl", "note": "It lowers its site's symmetry to the point group m. Another site or form lies close, and the other methods might prefer it. In r²SCAN, TASK and LAK it has a moment. In TASK a band edge isn't well defined. In r²SCAN and LAK other states lie between the host's edges, so the cell's own gap is narrower. In TASK the undoped host has a valley further into the gap than the edge that is followed.", "r²SCAN+rVV10": 1.03}, {"member": "As", "note": "In TASK the undoped host has a valley further into the gap than the edge that is followed.", "r²SCAN+rVV10": -1.53}, {"member": "Se", "note": "In TASK other states lie between the host's edges, so the cell's own gap is narrower. In TASK the undoped host has a valley further into the gap than the edge that is followed.", "r²SCAN+rVV10": 1.48}, {"member": "Br", "note": "It lowers its site's symmetry to the point group m. Another site or form lies close, and the other methods might prefer it. In r²SCAN, TASK and LAK it has a moment. In r²SCAN, TASK and LAK other states lie between the host's edges, so the cell's own gap is narrower. In TASK the undoped host has a valley further into the gap than the edge that is followed.", "r²SCAN+rVV10": 2.94}, {"member": "Sb", "note": "In TASK the undoped host has a valley further into the gap than the edge that is followed.", "r²SCAN+rVV10": 1.79}, {"member": "Te", "note": "In TASK other states lie between the host's edges, so the cell's own gap is narrower. In TASK the undoped host has a valley further into the gap than the edge that is followed.", "r²SCAN+rVV10": 5.14}, {"member": "I", "note": "In r²SCAN, TASK and LAK it has a moment. In r²SCAN, TASK and LAK its carriers are neither clearly free nor clearly bound. In r²SCAN, TASK and LAK a band edge isn't well defined. In TASK the undoped host has a valley further into the gap than the edge that is followed.", "r²SCAN+rVV10": 5.93}]}, {"quantity": "the strain across c over the dopants' density, in Å³", "methods_and_checks": ["r²SCAN+rVV10 in VASP 6.6.1 (our patched build): the stress of an ordered supercell, relaxed at the undoped lattice, over the host's stiffness. Against measured lattices, for 17 dopants in Si, Ge, diamond, GaAs, GaSb and two oxides, the median error in the strain over the dopants' density was 0.25 Å³, or 9%, with every sign right, which passed our check. In those oxides, Nb's in SrTiO₃ was 1% too large, and Sn's in In₂O₃ 37% too small. It has no layered host."], "members": [{"member": "N", "note": "In TASK the undoped host has a valley further into the gap than the edge that is followed. In TASK it mixes so much with the band that its mass is rough.", "r²SCAN+rVV10": -1.26}, {"member": "O", "note": "In TASK other states lie between the host's edges, so the cell's own gap is narrower. In TASK the undoped host has a valley further into the gap than the edge that is followed.", "r²SCAN+rVV10": -3.72}, {"member": "F", "note": "It lowers its site's symmetry to the point group m. Another site or form lies close, and the other methods might prefer it. In r²SCAN, TASK and LAK it has a moment. In TASK a band edge isn't well defined. In r²SCAN and LAK other states lie between the host's edges, so the cell's own gap is narrower. In TASK the undoped host has a valley further into the gap than the edge that is followed.", "r²SCAN+rVV10": -1.17}, {"member": "P", "note": "In TASK the undoped host has a valley further into the gap than the edge that is followed.", "r²SCAN+rVV10": 2.5}, {"member": "Cl", "note": "It lowers its site's symmetry to the point group m. Another site or form lies close, and the other methods might prefer it. In r²SCAN, TASK and LAK it has a moment. In TASK a band edge isn't well defined. In r²SCAN and LAK other states lie between the host's edges, so the cell's own gap is narrower. In TASK the undoped host has a valley further into the gap than the edge that is followed.", "r²SCAN+rVV10": 0.96}, {"member": "As", "note": "In TASK the undoped host has a valley further into the gap than the edge that is followed.", "r²SCAN+rVV10": 3.24}, {"member": "Se", "note": "In TASK other states lie between the host's edges, so the cell's own gap is narrower. In TASK the undoped host has a valley further into the gap than the edge that is followed.", "r²SCAN+rVV10": 1.03}, {"member": "Br", "note": "It lowers its site's symmetry to the point group m. Another site or form lies close, and the other methods might prefer it. In r²SCAN, TASK and LAK it has a moment. In r²SCAN, TASK and LAK other states lie between the host's edges, so the cell's own gap is narrower. In TASK the undoped host has a valley further into the gap than the edge that is followed.", "r²SCAN+rVV10": 1.79}, {"member": "Sb", "note": "In TASK the undoped host has a valley further into the gap than the edge that is followed.", "r²SCAN+rVV10": 4.44}, {"member": "Te", "note": "In TASK other states lie between the host's edges, so the cell's own gap is narrower. In TASK the undoped host has a valley further into the gap than the edge that is followed.", "r²SCAN+rVV10": 2.52}, {"member": "I", "note": "In r²SCAN, TASK and LAK it has a moment. In r²SCAN, TASK and LAK its carriers are neither clearly free nor clearly bound. In r²SCAN, TASK and LAK a band edge isn't well defined. In TASK the undoped host has a valley further into the gap than the edge that is followed.", "r²SCAN+rVV10": 2.61}]}, {"quantity": "the strain along c over the dopants' density, in Å³", "methods_and_checks": ["r²SCAN+rVV10 in VASP 6.6.1 (our patched build): the stress of an ordered supercell, relaxed at the undoped lattice, over the host's stiffness. Against measured lattices, for 17 dopants in Si, Ge, diamond, GaAs, GaSb and two oxides, the median error in the strain over the dopants' density was 0.25 Å³, or 9%, with every sign right, which passed our check. In those oxides, Nb's in SrTiO₃ was 1% too large, and Sn's in In₂O₃ 37% too small. It has no layered host."], "members": [{"member": "N", "note": "In TASK the undoped host has a valley further into the gap than the edge that is followed. In TASK it mixes so much with the band that its mass is rough.", "r²SCAN+rVV10": -7.48}, {"member": "O", "note": "In TASK other states lie between the host's edges, so the cell's own gap is narrower. In TASK the undoped host has a valley further into the gap than the edge that is followed.", "r²SCAN+rVV10": 1.14}, {"member": "F", "note": "It lowers its site's symmetry to the point group m. Another site or form lies close, and the other methods might prefer it. In r²SCAN, TASK and LAK it has a moment. In TASK a band edge isn't well defined. In r²SCAN and LAK other states lie between the host's edges, so the cell's own gap is narrower. In TASK the undoped host has a valley further into the gap than the edge that is followed.", "r²SCAN+rVV10": -1.03}, {"member": "P", "note": "In TASK the undoped host has a valley further into the gap than the edge that is followed.", "r²SCAN+rVV10": -12.85}, {"member": "Cl", "note": "It lowers its site's symmetry to the point group m. Another site or form lies close, and the other methods might prefer it. In r²SCAN, TASK and LAK it has a moment. In TASK a band edge isn't well defined. In r²SCAN and LAK other states lie between the host's edges, so the cell's own gap is narrower. In TASK the undoped host has a valley further into the gap than the edge that is followed.", "r²SCAN+rVV10": 1.17}, {"member": "As", "note": "In TASK the undoped host has a valley further into the gap than the edge that is followed.", "r²SCAN+rVV10": -11.09}, {"member": "Se", "note": "In TASK other states lie between the host's edges, so the cell's own gap is narrower. In TASK the undoped host has a valley further into the gap than the edge that is followed.", "r²SCAN+rVV10": 2.37}, {"member": "Br", "note": "It lowers its site's symmetry to the point group m. Another site or form lies close, and the other methods might prefer it. In r²SCAN, TASK and LAK it has a moment. In r²SCAN, TASK and LAK other states lie between the host's edges, so the cell's own gap is narrower. In TASK the undoped host has a valley further into the gap than the edge that is followed.", "r²SCAN+rVV10": 5.25}, {"member": "Sb", "note": "In TASK the undoped host has a valley further into the gap than the edge that is followed.", "r²SCAN+rVV10": -3.5}, {"member": "Te", "note": "In TASK other states lie between the host's edges, so the cell's own gap is narrower. In TASK the undoped host has a valley further into the gap than the edge that is followed.", "r²SCAN+rVV10": 10.39}, {"member": "I", "note": "In r²SCAN, TASK and LAK it has a moment. In r²SCAN, TASK and LAK its carriers are neither clearly free nor clearly bound. In r²SCAN, TASK and LAK a band edge isn't well defined. In TASK the undoped host has a valley further into the gap than the edge that is followed.", "r²SCAN+rVV10": 12.57}]}, {"quantity": "the scattering potential for electrons, in eV Å³", "methods_and_checks": ["Plane-wave PAW calculations in VASP 6.6.1 (our patched build) of ordered supercells with the undoped lattice, on r²SCAN's structures (with rVV10 in a layered host), with no spin–orbit coupling. Our own script unfolds their bands onto the host's. The array folds host states near the conduction edge onto each other, and the dopant's self-consistent potential mixes them. The scattering potential is the root-mean-square matrix element between those that first become nearly level, about 0.01 eV from the edge and 0.79 Å⁻¹ apart, times the cell's volume. Where a second band is nearly level at the same wavevector, the mean includes the element with it too, which may be zero by symmetry. In the Born approximation the rate of scattering between them goes as its square. It isn't a mobility, and says nothing of scattering between other states. It's left out where the dopant mixes them strongly with further levels. It hasn't been checked against measurements."], "members": [{"member": "O", "note": "In TASK other states lie between the host's edges, so the cell's own gap is narrower. In TASK the undoped host has a valley further into the gap than the edge that is followed.", "r²SCAN": 6.0, "TASK": 5.0, "LAK": 5.0}, {"member": "F", "note": "It lowers its site's symmetry to the point group m. Another site or form lies close, and the other methods might prefer it. In r²SCAN, TASK and LAK it has a moment. In TASK a band edge isn't well defined. In r²SCAN and LAK other states lie between the host's edges, so the cell's own gap is narrower. In TASK the undoped host has a valley further into the gap than the edge that is followed.", "r²SCAN": 54.0, "LAK": 52.0}, {"member": "Cl", "note": "It lowers its site's symmetry to the point group m. Another site or form lies close, and the other methods might prefer it. In r²SCAN, TASK and LAK it has a moment. In TASK a band edge isn't well defined. In r²SCAN and LAK other states lie between the host's edges, so the cell's own gap is narrower. In TASK the undoped host has a valley further into the gap than the edge that is followed.", "r²SCAN": 45.0, "LAK": 42.0}, {"member": "Br", "note": "It lowers its site's symmetry to the point group m. Another site or form lies close, and the other methods might prefer it. In r²SCAN, TASK and LAK it has a moment. In r²SCAN, TASK and LAK other states lie between the host's edges, so the cell's own gap is narrower. In TASK the undoped host has a valley further into the gap than the edge that is followed.", "LAK": 51.0}, {"member": "Te", "note": "In TASK other states lie between the host's edges, so the cell's own gap is narrower. In TASK the undoped host has a valley further into the gap than the edge that is followed.", "r²SCAN": 2.0, "TASK": 2.0, "LAK": 3.0}], "agreement": {"margin": 10.0, "all methods": {"on_each_member's_sign": {"agree": 2, "disagree": 0, "too_close_to_tell": 2}, "on_each_pair's_order": {"agree": 4, "disagree": 0, "too_close_to_tell": 2}}, "r²SCAN against LAK": {"on_each_member's_sign": {"agree": 2, "disagree": 0, "too_close_to_tell": 2}, "on_each_pair's_order": {"agree": 4, "disagree": 0, "too_close_to_tell": 2}, "mean_difference": 1.25, "mean_absolute_difference_as_percent_of_the_mean_size": 6.9, "mean_absolute_difference_in_changes_between_members_as_percent_of_their_mean_size": 7.1}, "TASK against LAK": {"on_each_member's_sign": {"agree": 0, "disagree": 0, "too_close_to_tell": 2}, "on_each_pair's_order": {"agree": 0, "disagree": 0, "too_close_to_tell": 1}, "mean_difference": -0.5, "mean_absolute_difference_as_percent_of_the_mean_size": null, "mean_absolute_difference_in_changes_between_members_as_percent_of_their_mean_size": null}}}, {"quantity": "the scattering potential for holes, in eV Å³", "methods_and_checks": ["Plane-wave PAW calculations in VASP 6.6.1 (our patched build) of ordered supercells with the undoped lattice, on r²SCAN's structures (with rVV10 in a layered host), with no spin–orbit coupling. Our own script unfolds their bands onto the host's. The array folds host states near the valence edge onto each other, and the dopant's self-consistent potential mixes them. The scattering potential is the root-mean-square matrix element between those that first become nearly level, about 0.31 eV from the edge and 0.46 Å⁻¹ apart, times the cell's volume. Where a second band is nearly level at the same wavevector, the mean includes the element with it too, which may be zero by symmetry. In the Born approximation the rate of scattering between them goes as its square. It isn't a mobility, and says nothing of scattering between other states. It's left out where the dopant mixes them strongly with further levels. It hasn't been checked against measurements."], "members": [{"member": "P", "note": "In TASK the undoped host has a valley further into the gap than the edge that is followed.", "r²SCAN": 130.0, "TASK": 140.0, "LAK": 130.0}, {"member": "As", "note": "In TASK the undoped host has a valley further into the gap than the edge that is followed.", "r²SCAN": 89.0, "TASK": 93.0, "LAK": 88.0}, {"member": "Sb", "note": "In TASK the undoped host has a valley further into the gap than the edge that is followed.", "r²SCAN": 63.0, "TASK": 62.0, "LAK": 77.0}], "agreement": {"margin": 10.0, "all methods": {"on_each_member's_sign": {"agree": 3, "disagree": 0}, "on_each_pair's_order": {"agree": 3, "disagree": 0}}, "TASK against r²SCAN": {"on_each_member's_sign": {"agree": 3, "disagree": 0}, "on_each_pair's_order": {"agree": 3, "disagree": 0}, "mean_difference": 4.33, "mean_absolute_difference_as_percent_of_the_mean_size": 5.3, "mean_absolute_difference_in_changes_between_members_as_percent_of_their_mean_size": 16.4}, "LAK against r²SCAN": {"on_each_member's_sign": {"agree": 3, "disagree": 0}, "on_each_pair's_order": {"agree": 3, "disagree": 0}, "mean_difference": 4.33, "mean_absolute_difference_as_percent_of_the_mean_size": 5.3, "mean_absolute_difference_in_changes_between_members_as_percent_of_their_mean_size": 22.4}}}]}